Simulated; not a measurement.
{"formula": "KTlCdTe2", "space_group": "C2/m", "property": "relaxed structure and formation energy", "method": {"name": "r²SCAN+rVV10", "program": "our DFT code"}, "notes": ["The values with spin–orbit coupling rest on a further run, with no atom moved. All the others leave it out. In our tests on six compounds, our DFT code and VASP differed by 0.01 eV per atom on average in the coupling's effect on the formation energy.", "The hull is built from a list of measured and predicted phases of these elements, in the same method. Most of those were relaxed by a learned potential and then loosely by DFT, which in a few left the potential's cell as it was.", "Without spin–orbit coupling, which lowers free atoms of Tl, Pb, Bi and Po, the cohesive energy is too high.", "A label such as Te1 counts that element's sites, in the structure's order.", "The formation energy is relative to bcc K, hcp Tl, hcp Cd and trigonal Te.", "Our list of phases has no other structure of this formula, so none was compared.", "Without spin–orbit coupling, a narrow gap in r²SCAN+rVV10 of a compound of Sb, Te, Hg or Tl can be too wide as well as too narrow.", "With spin–orbit coupling a gap in r²SCAN+rVV10 is usually too narrow, so it needn't be nearer the real one than the gap without."], "structure": {"cell": {"a": 18.377, "b": 4.67, "c": 10.256, "beta": 124.36}, "sites": [["K", "4i", 0.2351, 0, 0.2838], ["Tl", "4i", 0.389, 0, 0.0645], ["Cd", "4i", 0.0554, 0, 0.4098], ["Te", "4i", 0.1341, 0, 0.7462], ["Te", "4i", 0.3976, 0, 0.6876]], "relaxed_in": "r²SCAN+rVV10", "before_relaxation": {"source": "a calculated one from the Alexandria database", "space_group": "C2/m", "cell": {"a": 18.611, "b": 4.759, "c": 10.469, "beta": 123.13}, "sites": [["K", "4i", 0.2408, 0, 0.2981], ["Tl", "4i", 0.3899, 0, 0.0729], ["Cd", "4i", 0.0548, 0, 0.4075], ["Te", "4i", 0.1316, 0, 0.7373], ["Te", "4i", 0.3998, 0, 0.6925]]}}, "values": {"formation_energy_eV_per_atom": -0.687, "energy_above_hull_meV_per_atom": 34, "cohesive_energy_eV_per_atom": 2.61, "band_gap_eV": 1.12, "gap_is_direct": false, "least_direct_gap_eV": 1.48, "density_g_per_cm3": 5.59, "volume_Å3_per_atom": 36.33, "magnetic_order": "none", "formation_energy_with_spin_orbit_eV_per_atom": -0.663, "band_gap_with_spin_orbit_eV": 0.97, "least_direct_gap_with_spin_orbit_eV": 1.32, "dimensions_of_bonding": 3, "is_polar": false, "nearest_neighbours_Å": {"Cd–Te": 2.86, "Tl–Te": 3.21, "K–Te": 3.48}, "neighbours": {"K": "5 Te (1 at 3.48, 2 at 3.49 and 2 at 3.51 Å) and 2 Tl at 3.77 Å", "Tl": "3 Te (2 at 3.21 and 1 at 3.25 Å) and 2 K at 3.77 Å [TlTe₃, with angles of 92 and 93°]", "Cd": "4 Te (2 at 2.86, 1 at 2.89 and 1 at 2.90 Å) and 1 Cd at 3.44 Å [CdTe₄ tetrahedron]", "Te1": "2 Cd at 2.89 and 2.90 Å (73° apart), 2 Tl at 3.21 Å and 2 K at 3.49 Å", "Te2": "2 Cd at 2.86 Å (110° apart), 1 Tl at 3.25 Å and 3 K (1 at 3.48 and 2 at 3.51 Å)"}, "shortest_distances_of_other_pairs_Å": {"Tl–Cd": 3.89}, "lowest_mixture_of_other_formulas": [{"formula": "K2Cd3Te4", "space_group": "Pnma", "share_of_atoms": 0.45, "formation_energy_eV_per_atom": -0.804, "structure_is_from": "the Materials Project"}, {"formula": "Tl2Te", "space_group": "C2/c", "share_of_atoms": 0.3, "formation_energy_eV_per_atom": -0.342, "structure_is_from": "the Materials Project"}, {"formula": "K2CdTe2", "space_group": "Ibam", "share_of_atoms": 0.25, "formation_energy_eV_per_atom": -1.025, "structure_is_by_analogy": true}], "energy_above_that_mixture_meV_per_atom": 34}, "notes_on_the_results": {"notes": ["DFT reaches this structure both by itself and after a learned potential has taken the relaxation's first steps. No distortion of lower symmetry was looked for, except any that an order of spins or orbitals brings, so the crystal may be unstable against one.", "Through its 3 Te, Tl shares edges with 2 Cd, and corners with 2 Tl (Tl–Te–Tl 93°) and 2 Cd. Through its 4 Te, Cd shares edges with 2 Tl and 1 Cd, and corners with 2 Tl and 2 Cd (Cd–Te–Cd 110°). That count leaves out K.", "The crystal's strongest bonds, judged by their lengths, formed layers before its relaxation, and now form a three-dimensional network. A bond that joins them, K–Tl, has shortened from 4.04 to 3.77 Å.", "No moments survive from a start with parallel spins.", "The band gap is indirect, from a point near k = (0, 0.1, 0.5) to the zone-boundary point k = (0.5, 0.5, −0.5). The least direct gap lies at the zone-boundary point k = (0, 0, 0.5). Here k is in the reciprocal axes of the conventional cell."], "on_the_method": {"known_error": "On compounds with a large volume per atom in our tests, it missed measured formation enthalpies by 0.06 eV per atom and volumes by 1.7% on average. Its competing phases and elements may have used any of our builds. Put on one zero, their energies agreed within 0.13 meV per atom in nine of ten, but about one magnetic run in fifty ended in another state."}}, "run_times": {"relaxation_and_ground_state": ["The learned potential PET-MAD, first guess at the structure, which DFT may not use (10 atoms): 10 s on 4 vCPUs (Intel Xeon).", "Our DFT code, r²SCAN+rVV10 single point, 3 runs (10 atoms): from 14 s (24 k-points) to 27 s (36 k-points, spin-polarised) on 4 vCPUs (Intel Xeon), summing to 67 s.", "Our DFT code, r²SCAN+rVV10 relaxation, 3 runs (10 atoms): from 13 s (24 k-points, 6 steps) to 19 s (36 k-points, 9 steps) on 16 vCPUs (Intel Xeon), summing to 47 s.", "Our DFT code, r²SCAN+rVV10 single point with band energies, 3 runs (10 atoms, 36 k-points): from 9 s (bands at 30 k-points) to 17 s (bands at 75 k-points) on 16 vCPUs (Intel Xeon), summing to 38 s.", "Our DFT code, r²SCAN+rVV10 single point with band energies (10 atoms, 36 k-points, bands at 15 k-points): 22 s on 4 vCPUs (Intel Xeon).", "Our DFT code, r²SCAN+rVV10+SOC single point with band energies, 2 runs (10 atoms, 24 k-points): 14 s (bands at 11 k-points) and 23 s (with a search for the band edges over many further k-points) on 16 vCPUs (Intel Xeon).", "Together these used 39 vCPU-minutes."]}}